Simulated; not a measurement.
{"formula": "Ca3SbP", "space_group": "Pnma", "property": "large polarons", "method": {"name": "r²SCAN+rVV10, by Fröhlich's model and Feynman's solution of it, from the band masses, the Born charges and the vibrations at Γ, with the response to a field in r²SCAN", "program": "dft", "known_error": "In our tests on six simple semiconductors and halides, the electrons' coupling lay within 20% of the value that follows from measurements in five (listed by Devreese, arXiv:cond-mat/0004497) and was half of it in CuCl (whose measured phonon we took from memory), and holes, edges of d or f bands and compounds of Pb, Bi or Po weren't tested."}, "notes": ["Spin–orbit coupling is left out. Where an edge is made of the levels of Sb, other than s levels, it can change that carrier's mass severalfold, and the other values change with the mass.", "Masses are in electron masses, at the polar phonons' energy from each band edge, and α is the Fröhlich coupling. The model leaves out short-range forces, which can trap a carrier whatever its α.", "The remaining notes are on the crystal's structure and ground state.", "The gap in r²SCAN+rVV10 is typically 20 to 30% too narrow, by our tests."], "caution": "Some of these results are doubtful; see the notes after them.", "structure": {"cell": {"a": 7.785, "b": 10.532, "c": 7.404}, "sites": [["Ca", "4c", 0.047, 0.25, 0.1109], ["Ca", "8d", 0.1965, 0.056, 0.6935], ["Sb", "4c", 0.4332, 0.25, 0.9813], ["P", "4a", 0, 0, 0]], "relaxed_in": "r²SCAN+rVV10", "starting_structure": "a calculated one from the Alexandria database"}, "values": {"electron_frohlich_coupling": 1.77, "electron_polaron_binding_meV": 41, "electron_polaron_mass_m_e": 1.1, "hole_frohlich_coupling": 1.43, "hole_polaron_binding_meV": 34, "hole_polaron_mass_m_e": 0.7, "mean_longitudinal_polar_phonon_meV": 23}, "ground_state": {"method": "r²SCAN+rVV10", "program": "dft", "energy_above_hull_meV_per_atom": 0, "magnetic_order": "none"}, "notes_on_the_results": {"notes": ["ε∞ is 7.70 and ε₀ is 19.0, and 1/ε∞ − 1/ε₀, as a mean over directions, is 0.0763. The longitudinal polar modes that screen most lie between 10 and 42 meV. One mean stands for them only roughly.", "Electrons, at Γ: the conductivity mass is 0.79, and α uses ⟨√m⟩² = 0.81. Summed over the polar modes, α is 1.77, and with a mean phonon of 23 meV the length √(ħ/2mω) is 14.4 Å. The polaron is bound by 41.2 meV, and its mass is 1.1.", "Holes, at Γ: the conductivity mass is 0.48, and α uses ⟨√m⟩² = 0.58. Summed over the polar modes, α is 1.43, and with a mean phonon of 23 meV the length √(ħ/2mω) is 16.7 Å. The polaron is bound by 34.1 meV, and its mass is 0.70. With the band's anisotropy, the coupling is taken to add to the polaron's mass as α = 1.96 would in a round band. By direction and band, the masses run from about 0.20 to 1.3 or more, so one mass stands for them only roughly.", "With so narrow a calculated gap, ε∞ and a light band's mass can be far off, and the polarons' values with them."]}, "run_times": {"this_property": ["r²SCAN+rVV10 finite-difference Γ-point phonons with their ground state (20 atoms, 36 k-points): 4.5 min on 16 vCPUs (Intel Xeon).", "r²SCAN DFPT permittivity and Born charges with their ground state (20 atoms, 36 k-points, further k-points of its own for the field's response): 74 s on 16 vCPUs (AMD EPYC).", "r²SCAN+rVV10 single point with band energies (20 atoms, 3×3×3 k-mesh, bands at 56 k-points): 27 s on 16 vCPUs (Intel Xeon).", "Together these used 99 vCPU-minutes."]}}